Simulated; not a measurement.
{"formula": "LuIr2", "space_group": "Fd-3m", "property": "relaxed structure and ground state", "method": {"name": "r²SCAN", "program": "ABINIT 10.8.3", "in_general": "The crystal is relaxed with density functional theory in ABINIT, a plane-wave PAW code, using r²SCAN, a meta-GGA functional, with spin. DFT starts from a learned potential's guess (PET-MAD or PET-OMat) where that lies near the starting structure, and from the starting structure too where the guess goes far. A few collinear magnetic orders are tried wherever a moment survives, and the relaxation keeps the starting symmetry unless such an order lowers it. All this is at 0 K, for perfectly ordered crystals, without zero-point energy, spin–orbit coupling, a Hubbard U or long-range dispersion forces. ABINIT's PAW files are the JTH set, which was made with PBE."}, "values": {"volume_Å3_per_atom": 17.43, "density_g_per_cm3": 17.76, "formation_energy_eV_per_atom": -0.858, "band_gap_eV": 0.0, "magnetic_order": "none"}, "structure": {"origin_choice": 2, "cell": {"a": 7.479}, "sites": [["Lu", "8a", 0.125, 0.125, 0.125], ["Ir", "16d", 0.5, 0.5, 0.5]], "relaxed_in": "r²SCAN", "starting_structure": "a measured one from the Crystallography Open Database", "before_relaxation": {"space_group": "Fd-3m", "origin_choice": 2, "cell": {"a": 7.453}, "sites": [["Lu", "8a", 0.125, 0.125, 0.125], ["Ir", "16d", 0.5, 0.5, 0.5]]}}, "measured": ["Measured at an unlisted temperature: a = 7.453 Å (Takano et al., Solid State Communications 61, 611, 1987; COD 1522985). The relaxed volume is 1.1% larger."], "notes_on_the_results": {"notes": ["Relaxed LuIr₂: space group Fd-3m, 6 atoms in the primitive cell, 17.43 Å³ per atom, 17.76 g/cm³", "Neighbours: Lu has 12 Ir at 3.10 Å and 4 Lu at 3.24 Å. Ir has 6 Ir at 2.64 Å and 6 Lu at 3.10 Å [icosahedron].", "Formation energy: −0.858 eV per atom, from hcp Lu (space group P6_3/mmc) and fcc Ir (space group Fm-3m).", "Magnetism: no moments. No lower state came from starting with parallel or opposed spins.", "Band gap (r²SCAN): none, so it is a metal. The density of states at the Fermi level, averaged over about 0.1 eV, is 0.55 per eV per atom."]}, "run_times": {"this_calculation": ["ABINIT, r²SCAN single point, 9 runs: from 77 s (6 atoms, 6×6×6 k-mesh, light settings) to 27 min (12 atoms, 108 k-points, spin-polarised, light settings) on 16 vCPUs, summing to 50 min.", "The learned potential PET-OMat, finite-difference Hessian to precondition DFT's relaxation (6 atoms): 11 s on 4 vCPUs (Intel Xeon).", "ABINIT, r²SCAN relaxation (6 atoms, 6×6×6 k-mesh, 2 steps): 2.2 min on 16 vCPUs (AMD EPYC).", "ABINIT, r²SCAN single point with band energies (6 atoms, 432 k-points, bands at 45 k-points): 2.3 min on 16 vCPUs (AMD EPYC).", "Together these used 15 vCPU-hours."]}}